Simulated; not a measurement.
{"material": "amorphous Ta₀.₇Pr₀.₃O₂.₂ on GaN", "family": "amorphous insulators on GaN and silicon carbide", "design": {"channel": "GaN", "host": "Ta", "guest": "Pr", "share": 0.3, "nitrogen": 0}, "what": "one periodic stack of amorphous Ta₀.₇Pr₀.₃O₂.₂ and GaN(0001), with two interfaces", "formula": "Ga120Pr9Ta21H18N120O75", "method": "Quenched from the melt with the learned potential PET-MAD, and partly relaxed in r²SCAN (our DFT code) with the channel's inner planes held. The barriers use this stack's line-up, HSE06 edges for the channel, and dielectric-dependent PBE0 edges for the vibrating glass. The channel is two mirrored halves, whose backs are capped with hydrogen and face each other across a gap.", "check_against_measurements": {"summary": "Barriers for holes were compared with 18 photoemission values from three groups, mostly of simple oxides on GaN. A change of insulator within one group's values was 0.63 eV off, against 1.03 eV for predicting no change, but among the metal oxides alone it was hardly better than predicting no change. Barriers for electrons failed the same check (1.6 eV off, no better than no change), and oxynitrides, the interface's own dipole and the other properties are unchecked.", "properties": {"barrier for holes": {"bar": "missed, with an error in a change of 0.63 eV, where 0.5 was allowed and predicting no change gives 1.03", "least_change_taken_as_resolved": "0.65 eV"}}, "failed": {"barrier for electrons": "an error in a change of 1.63 eV, against a bar of 0.50 and 1.60 for predicting no change"}}, "known_limit": "Against 12 measured cases on GaN and SiC, ten of this method's conduction edges were within about 0.8 eV, as often high as low. MgO's was about 3 eV too low, and that of an oxide of Al and Ti 1.5 eV too high. So a change in the barrier for electrons between insulators was no better than predicting none. Where our DFT code holds a lanthanide's 4f shell in the core, it uses pslibrary's PAW files with an added f projector. That projector was set by agreement with VASP, so a repeat in VASP isn't wholly independent.", "caveats": ["The learned potential treated Pr as La. DFT has Pr with its 4f shell in the core, so the edges leave out any 4f levels.", "By our own rule, a cell is partly crystallised if its cations' strongest Bragg peak is over half a perfect crystal's. Glassy ones have 0.15 to 0.4 of it, and some lie between.", "The hybrid's gaps of these glasses can miss those of real films by about 2 eV either way. Silica's is 9.9 eV against a measured 8.9 (Afanas'ev and Stesmans, 2000), and MgO's barriers on GaN are 2.3 eV for holes and 0.1 for electrons, against a measured 1.2 and 2.8 (Supardan and colleagues, 2019)."], "against_photoemission": "This very pair wasn't compared. In the check's Ta₂O₅ on GaN, the insulator's conduction edge over the channel's valence edge is 0.78 eV above one group's measured value, and the barrier for holes is 0.44 eV above one group's measured value. This design may miss by another amount.", "quench_ps": 13.8, "partly_crystallised": false, "strongest_bragg_peak_of_the_cations": 0.235, "barriers_ev": {"electrons": 1.467, "holes": 1.027}, "r2scan_gap_at_one_k_point_ev": 2.341, "largest_force_left_ev_angstrom": 0.055, "structure_from_learned_potential": {"lattice_angstrom": [[9.567, 5.524, 0.0], [-9.567, 5.524, 0.0], [0.0, 0.0, 45.023]], "sites_fractional": [["Ga", 0.9998, 0.5023, 0.6233], ["Ga", 0.1651, 0.8345, 0.623], ["Ga", 0.9995, 0.0043, 0.6226], ["Ga", 0.1677, 0.3375, 0.6232], ["Ga", 0.3357, 0.6699, 0.624], ["Ga", 0.3296, 0.1687, 0.6234], ["Ga", 0.4986, 0.4994, 0.6247], ["Ga", 0.6685, 0.8353, 0.6217], ["Ga", 0.4976, 0.9981, 0.6239], ["Ga", 0.6638, 0.333, 0.6224], ["Ga", 0.8288, 0.6669, 0.6206], ["Ga", 0.8303, 0.1666, 0.6235], ["N", 0.1684, 0.6681, 0.6094], ["N", 0.3317, 0.0016, 0.6099], ["N", 0.1646, 0.1701, 0.6083], ["N", 0.335, 0.5033, 0.6097], ["N", 0.5004, 0.8336, 0.6088], ["N", 0.4969, 0.3335, 0.609], ["N", 0.6622, 0.6653, 0.6086], ["N", 0.8336, 0.0033, 0.6081], ["N", 0.6635, 0.1656, 0.6095], ["N", 0.8324, 0.5001, 0.6084], ["N", 0.9978, 0.8359, 0.6089], ["N", 0.9983, 0.3346, 0.61], ["Ga", 0.1672, 0.6667, 0.5658], ["Ga", 0.3334, 0.0005, 0.566], ["Ga", 0.1665, 0.1673, 0.5654], ["Ga", 0.3341, 0.5007, 0.566], ["Ga", 0.4998, 0.8332, 0.5656], ["Ga", 0.4993, 0.3335, 0.5657], ["Ga", 0.6653, 0.666, 0.5652], ["Ga", 0.8338, 0.0008, 0.5652], ["Ga", 0.6662, 0.1662, 0.5658], ["Ga", 0.8334, 0.4996, 0.5652], ["Ga", 0.0001, 0.8342, 0.5654], ["Ga", 0.9998, 0.3333, 0.566], ["N", 0.0, 0.5, 0.5513], ["N", 0.1667, 0.8333, 0.5513], ["N", 0.0, 0.0, 0.5513], ["N", 0.1667, 0.3333, 0.5513], ["N", 0.3333, 0.6667, 0.5513], ["N", 0.3333, 0.1667, 0.5513], ["N", 0.5, 0.5, 0.5513], ["N", 0.6667, 0.8333, 0.5513], ["N", 0.5, 0.0, 0.5513], ["N", 0.6667, 0.3333, 0.5513], ["N", 0.8333, 0.6667, 0.5513], ["N", 0.8333, 0.1667, 0.5513], ["Ga", 0.0, 0.5, 0.5078], ["Ga", 0.1667, 0.8333, 0.5078], ["Ga", 0.0, 0.0, 0.5078], ["Ga", 0.1667, 0.3333, 0.5078], ["Ga", 0.3333, 0.6667, 0.5078], ["Ga", 0.3333, 0.1667, 0.5078], ["Ga", 0.5, 0.5, 0.5078], ["Ga", 0.6667, 0.8333, 0.5078], ["Ga", 0.5, 0.0, 0.5078], ["Ga", 0.6667, 0.3333, 0.5078], ["Ga", 0.8333, 0.6667, 0.5078], ["Ga", 0.8333, 0.1667, 0.5078], ["N", 0.1667, 0.6667, 0.4936], ["N", 0.3333, 1.0, 0.4936], ["N", 0.1667, 0.1667, 0.4936], ["N", 0.3333, 0.5, 0.4936], ["N", 0.5, 0.8333, 0.4936], ["N", 0.5, 0.3333, 0.4936], ["N", 0.6667, 0.6667, 0.4936], ["N", 0.8333, 1.0, 0.4936], ["N", 0.6667, 0.1667, 0.4936], ["N", 0.8333, 0.5, 0.4936], ["N", 0.0, 0.8333, 0.4936], ["N", 1.0, 0.3333, 0.4936], ["Ga", 0.1667, 0.6667, 0.4501], ["Ga", 0.3333, 1.0, 0.4501], ["Ga", 0.1667, 0.1667, 0.4501], ["Ga", 0.3333, 0.5, 0.4501], ["Ga", 0.5, 0.8333, 0.4501], ["Ga", 0.5, 0.3333, 0.4501], ["Ga", 0.6667, 0.6667, 0.4501], ["Ga", 0.8333, 1.0, 0.4501], ["Ga", 0.6667, 0.1667, 0.4501], ["Ga", 0.8333, 0.5, 0.4501], ["Ga", 0.0, 0.8333, 0.4501], ["Ga", 1.0, 0.3333, 0.4501], ["N", 0.0, 0.5, 0.4359], ["N", 0.1667, 0.8333, 0.4359], ["N", 0.0, 0.0, 0.4359], ["N", 0.1667, 0.3333, 0.4359], ["N", 0.3333, 0.6667, 0.4359], ["N", 0.3333, 0.1667, 0.4359], ["N", 0.5, 0.5, 0.4359], ["N", 0.6667, 0.8333, 0.4359], ["N", 0.5, 0.0, 0.4359], ["N", 0.6667, 0.3333, 0.4359], ["N", 0.8333, 0.6667, 0.4359], ["N", 0.8333, 0.1667, 0.4359], ["Ga", 0.0, 0.5, 0.3924], ["Ga", 0.1667, 0.8333, 0.3924], ["Ga", 0.0, 0.0, 0.3924], ["Ga", 0.1667, 0.3333, 0.3924], ["Ga", 0.3333, 0.6667, 0.3924], ["Ga", 0.3333, 0.1667, 0.3924], ["Ga", 0.5, 0.5, 0.3924], ["Ga", 0.6667, 0.8333, 0.3924], ["Ga", 0.5, 0.0, 0.3924], ["Ga", 0.6667, 0.3333, 0.3924], ["Ga", 0.8333, 0.6667, 0.3924], ["Ga", 0.8333, 0.1667, 0.3924], ["N", 0.1667, 0.6667, 0.3782], ["N", 0.3333, 1.0, 0.3782], ["N", 0.1667, 0.1667, 0.3782], ["N", 0.3333, 0.5, 0.3782], ["N", 0.5, 0.8333, 0.3782], ["N", 0.5, 0.3333, 0.3782], ["N", 0.6667, 0.6667, 0.3782], ["N", 0.8333, 1.0, 0.3782], ["N", 0.6667, 0.1667, 0.3782], ["N", 0.8333, 0.5, 0.3782], ["N", 0.0, 0.8333, 0.3782], ["N", 1.0, 0.3333, 0.3782], ["H", 0.3333, 1.0, 0.3556], ["H", 0.1667, 0.1667, 0.3556], ["H", 0.3333, 0.5, 0.3556], ["H", 0.5, 0.8333, 0.3556], ["H", 0.6667, 0.6667, 0.3556], ["H", 0.6667, 0.1667, 0.3556], ["H", 0.8333, 0.5, 0.3556], ["H", 0.0, 0.8333, 0.3556], ["H", 1.0, 0.3333, 0.3556], ["Ga", 0.9996, 0.4982, 0.9995], ["Ga", 0.1701, 0.829, 0.004], ["Ga", 0.0011, 0.9952, 0.0025], ["Ga", 0.1652, 0.3325, 1.0], ["Ga", 0.3313, 0.6584, 0.998], ["Ga", 0.3323, 0.164, 0.001], ["Ga", 0.495, 0.4947, 0.9995], ["Ga", 0.6694, 0.8351, 0.998], ["Ga", 0.5022, 0.999, 0.9993], ["Ga", 0.6657, 0.3313, 0.0015], ["Ga", 0.8324, 0.6594, 0.9994], ["Ga", 0.8376, 0.1654, 0.0013], ["N", 0.1674, 0.6604, 0.0146], ["N", 0.3379, 0.0004, 0.0152], ["N", 0.1664, 0.165, 0.014], ["N", 0.3315, 0.4964, 0.015], ["N", 0.5, 0.8307, 0.0121], ["N", 0.4982, 0.3306, 0.0148], ["N", 0.666, 0.6653, 0.0118], ["N", 0.8344, 0.9962, 0.0149], ["N", 0.6685, 0.1638, 0.0139], ["N", 0.8326, 0.4957, 0.0147], ["N", 0.9983, 0.8268, 0.0146], ["N", 0.0007, 0.3337, 0.0149], ["Ga", 0.167, 0.6645, 0.0578], ["Ga", 0.335, 0.0009, 0.0582], ["Ga", 0.1671, 0.1674, 0.0578], ["Ga", 0.3331, 0.4998, 0.0576], ["Ga", 0.4998, 0.8327, 0.0566], ["Ga", 0.4997, 0.3335, 0.0579], ["Ga", 0.6664, 0.6666, 0.0566], ["Ga", 0.8329, 0.9992, 0.058], ["Ga", 0.6668, 0.1661, 0.0576], ["Ga", 0.8338, 0.4996, 0.0578], ["Ga", 0.9991, 0.8319, 0.0581], ["Ga", 0.0005, 0.3339, 0.0578], ["N", 0.0, 0.5, 0.0719], ["N", 0.1667, 0.8333, 0.0719], ["N", 0.0, 0.0, 0.0719], ["N", 0.1667, 0.3333, 0.0719], ["N", 0.3333, 0.6667, 0.0719], ["N", 0.3333, 0.1667, 0.0719], ["N", 0.5, 0.5, 0.0719], ["N", 0.6667, 0.8333, 0.0719], ["N", 0.5, 0.0, 0.0719], ["N", 0.6667, 0.3333, 0.0719], ["N", 0.8333, 0.6667, 0.0719], ["N", 0.8333, 0.1667, 0.0719], ["Ga", 0.0, 0.5, 0.1154], ["Ga", 0.1667, 0.8333, 0.1154], ["Ga", 0.0, 0.0, 0.1154], ["Ga", 0.1667, 0.3333, 0.1154], ["Ga", 0.3333, 0.6667, 0.1154], ["Ga", 0.3333, 0.1667, 0.1154], ["Ga", 0.5, 0.5, 0.1154], ["Ga", 0.6667, 0.8333, 0.1154], ["Ga", 0.5, 0.0, 0.1154], ["Ga", 0.6667, 0.3333, 0.1154], ["Ga", 0.8333, 0.6667, 0.1154], ["Ga", 0.8333, 0.1667, 0.1154], ["N", 0.1667, 0.6667, 0.1296], ["N", 0.3333, 1.0, 0.1296], ["N", 0.1667, 0.1667, 0.1296], ["N", 0.3333, 0.5, 0.1296], ["N", 0.5, 0.8333, 0.1296], ["N", 0.5, 0.3333, 0.1296], ["N", 0.6667, 0.6667, 0.1296], ["N", 0.8333, 1.0, 0.1296], ["N", 0.6667, 0.1667, 0.1296], ["N", 0.8333, 0.5, 0.1296], ["N", 0.0, 0.8333, 0.1296], ["N", 1.0, 0.3333, 0.1296], ["Ga", 0.1667, 0.6667, 0.1731], ["Ga", 0.3333, 1.0, 0.1731], ["Ga", 0.1667, 0.1667, 0.1731], ["Ga", 0.3333, 0.5, 0.1731], ["Ga", 0.5, 0.8333, 0.1731], ["Ga", 0.5, 0.3333, 0.1731], ["Ga", 0.6667, 0.6667, 0.1731], ["Ga", 0.8333, 1.0, 0.1731], ["Ga", 0.6667, 0.1667, 0.1731], ["Ga", 0.8333, 0.5, 0.1731], ["Ga", 0.0, 0.8333, 0.1731], ["Ga", 1.0, 0.3333, 0.1731], ["N", 0.0, 0.5, 0.1873], ["N", 0.1667, 0.8333, 0.1873], ["N", 0.0, 0.0, 0.1873], ["N", 0.1667, 0.3333, 0.1873], ["N", 0.3333, 0.6667, 0.1873], ["N", 0.3333, 0.1667, 0.1873], ["N", 0.5, 0.5, 0.1873], ["N", 0.6667, 0.8333, 0.1873], ["N", 0.5, 0.0, 0.1873], ["N", 0.6667, 0.3333, 0.1873], ["N", 0.8333, 0.6667, 0.1873], ["N", 0.8333, 0.1667, 0.1873], ["Ga", 0.0, 0.5, 0.2307], ["Ga", 0.1667, 0.8333, 0.2307], ["Ga", 0.0, 0.0, 0.2307], ["Ga", 0.1667, 0.3333, 0.2307], ["Ga", 0.3333, 0.6667, 0.2307], ["Ga", 0.3333, 0.1667, 0.2307], ["Ga", 0.5, 0.5, 0.2307], ["Ga", 0.6667, 0.8333, 0.2307], ["Ga", 0.5, 0.0, 0.2307], ["Ga", 0.6667, 0.3333, 0.2307], ["Ga", 0.8333, 0.6667, 0.2307], ["Ga", 0.8333, 0.1667, 0.2307], ["N", 0.1667, 0.6667, 0.245], ["N", 0.3333, 1.0, 0.245], ["N", 0.1667, 0.1667, 0.245], ["N", 0.3333, 0.5, 0.245], ["N", 0.5, 0.8333, 0.245], ["N", 0.5, 0.3333, 0.245], ["N", 0.6667, 0.6667, 0.245], ["N", 0.8333, 1.0, 0.245], ["N", 0.6667, 0.1667, 0.245], ["N", 0.8333, 0.5, 0.245], ["N", 0.0, 0.8333, 0.245], ["N", 1.0, 0.3333, 0.245], ["H", 0.3333, 1.0, 0.2676], ["H", 0.1667, 0.1667, 0.2676], ["H", 0.3333, 0.5, 0.2676], ["H", 0.5, 0.8333, 0.2676], ["H", 0.6667, 0.6667, 0.2676], ["H", 0.6667, 0.1667, 0.2676], ["H", 0.8333, 0.5, 0.2676], ["H", 0.0, 0.8333, 0.2676], ["H", 1.0, 0.3333, 0.2676], ["O", 0.9881, 0.172, 0.7086], ["Ta", 0.4231, 0.0595, 0.8048], ["Ta", 0.6119, 0.9894, 0.8515], ["O", 0.6295, 0.31, 0.9609], ["Ta", 0.8949, 0.5738, 0.7968], ["O", 0.1224, 0.8032, 0.6628], ["O", 0.0239, 0.2565, 0.7948], ["O", 0.7598, 0.5483, 0.8288], ["O", 0.8255, 0.827, 0.8464], ["Ta", 0.4937, 0.1662, 0.9388], ["O", 0.7474, 0.5468, 0.9003], ["O", 0.9863, 0.4853, 0.9581], ["O", 0.992, 0.7591, 0.7188], ["O", 0.5073, 0.3685, 0.8484], ["O", 0.008, 0.9827, 0.9599], ["Ta", 0.8706, 0.999, 0.9357], ["O", 0.3203, 0.9944, 0.9134], ["Ta", 0.4635, 0.8459, 0.6958], ["O", 0.6514, 0.9641, 0.7106], ["O", 0.6529, 0.3397, 0.6629], ["O", 0.6655, 0.6115, 0.719], ["Ta", 0.5859, 0.2852, 0.7574], ["O", 0.7168, 0.2479, 0.7441], ["Ta", 0.8191, 0.0019, 0.6882], ["O", 0.7023, 0.8577, 0.662], ["O", 0.0043, 0.5214, 0.7698], ["O", 0.4508, 0.4592, 0.9603], ["O", 0.1539, 0.4484, 0.9113], ["O", 0.9997, 0.0343, 0.6639], ["Pr", 0.1718, 0.8971, 0.7519], ["O", 0.0562, 0.7143, 0.8156], ["Ta", 0.9916, 0.3343, 0.9321], ["O", 0.8141, 0.6501, 0.6626], ["O", 0.1024, 0.04, 0.9059], ["O", 0.9045, 0.425, 0.8196], ["O", 0.512, 0.0187, 0.9562], ["Pr", 0.6284, 0.6612, 0.8751], ["O", 0.436, 0.3553, 0.7815], ["O", 0.2531, 0.5026, 0.7778], ["O", 0.6262, 0.9148, 0.816], ["O", 0.8744, 0.1659, 0.9614], ["Ta", 0.891, 0.5719, 0.9252], ["Pr", 0.8945, 0.3313, 0.7049], ["O", 0.3608, 0.8741, 0.792], ["Ta", 0.3274, 0.4524, 0.9307], ["O", 0.3342, 0.322, 0.9064], ["Ta", 0.8026, 0.7493, 0.7415], ["Ta", 0.5655, 0.4576, 0.8116], ["O", 0.2846, 0.0853, 0.8179], ["O", 0.7715, 0.1546, 0.8555], ["O", 0.153, 0.3402, 0.9589], ["O", 0.2827, 0.3516, 0.7145], ["Ta", 0.1312, 0.6909, 0.8544], ["O", 0.0273, 0.7675, 0.9183], ["Ta", 0.1576, 0.944, 0.9353], ["Pr", 0.3238, 0.1584, 0.8712], ["O", 0.8654, 0.904, 0.7173], ["Ta", 0.9683, 0.6623, 0.6829], ["O", 0.9912, 0.513, 0.6647], ["Pr", 0.209, 0.2487, 0.7633], ["Pr", 0.464, 0.7255, 0.7794], ["O", 0.1899, 0.8404, 0.9639], ["Ta", 0.2891, 0.5127, 0.696], ["O", 0.9876, 0.5751, 0.879], ["O", 0.7009, 0.4781, 0.7747], ["O", 0.5289, 0.3282, 0.7201], ["O", 0.3349, 0.6397, 0.9578], ["O", 0.292, 0.1709, 0.6632], ["O", 0.5931, 0.2422, 0.8022], ["O", 0.8319, 0.621, 0.9593], ["O", 0.9273, 0.1583, 0.9105], ["O", 0.1749, 0.5637, 0.8315], ["Ta", 0.9844, 0.9235, 0.8715], ["O", 0.8203, 0.1556, 0.6649], ["O", 0.831, 0.8679, 0.9045], ["O", 0.5095, 0.4957, 0.6663], ["O", 0.1856, 0.3585, 0.6644], ["O", 0.4318, 0.6676, 0.7188], ["O", 0.3203, 0.1342, 0.9588], ["O", 0.2942, 0.769, 0.8754], ["O", 0.0554, 0.0793, 0.8486], ["Ta", 0.1635, 0.1751, 0.6894], ["O", 0.8179, 0.4965, 0.7065], ["O", 0.3486, 0.8651, 0.7212], ["O", 0.5926, 0.8733, 0.8831], ["O", 0.4114, 0.1076, 0.7621], ["O", 0.4774, 0.048, 0.8471], ["O", 0.1372, 0.5005, 0.7129], ["O", 0.062, 0.0198, 0.7755], ["O", 0.1104, 0.8631, 0.8622], ["O", 0.8564, 0.3756, 0.9135], ["O", 0.9165, 0.7313, 0.7722], ["Pr", 0.7529, 0.3629, 0.8636], ["O", 0.4768, 0.9585, 0.6637], ["O", 0.1859, 0.0815, 0.7209], ["Ta", 0.0824, 0.4473, 0.7979], ["Ta", 0.6319, 0.4578, 0.69], ["O", 0.4504, 0.6132, 0.9075], ["O", 0.3504, 0.6716, 0.6661], ["O", 0.7063, 0.7985, 0.7683], ["Pr", 0.8934, 0.9968, 0.805], ["Pr", 0.4049, 0.7984, 0.9207], ["O", 0.5495, 0.221, 0.9001], ["O", 0.7051, 0.8846, 0.957], ["O", 0.535, 0.6048, 0.8179]]}, "structure_after_r2scan": {"lattice_angstrom": [[9.567, 5.524, 0.0], [-9.567, 5.524, 0.0], [0.0, 0.0, 45.023]], "sites_fractional": [["Ga", 0.9993, 0.5039, 0.6228], ["Ga", 0.1657, 0.8356, 0.6226], ["Ga", 0.9996, 0.0063, 0.6232], ["Ga", 0.1682, 0.34, 0.6237], ["Ga", 0.3361, 0.6713, 0.6243], ["Ga", 0.3285, 0.1702, 0.6242], ["Ga", 0.5005, 0.5011, 0.6248], ["Ga", 0.6689, 0.8365, 0.6221], ["Ga", 0.4977, 0.9999, 0.6234], ["Ga", 0.6648, 0.335, 0.6236], ["Ga", 0.8304, 0.6689, 0.6208], ["Ga", 0.8298, 0.1671, 0.6231], ["N", 0.1692, 0.6691, 0.6092], ["N", 0.3316, 0.0039, 0.6098], ["N", 0.1644, 0.1722, 0.6086], ["N", 0.3363, 0.5049, 0.6099], ["N", 0.5007, 0.8347, 0.6088], ["N", 0.4975, 0.334, 0.6096], ["N", 0.6636, 0.6672, 0.6087], ["N", 0.8338, 0.0041, 0.6081], ["N", 0.6635, 0.168, 0.6094], ["N", 0.8317, 0.5015, 0.6083], ["N", 0.9984, 0.8382, 0.6089], ["N", 0.9987, 0.3359, 0.6099], ["Ga", 0.1675, 0.6669, 0.5658], ["Ga", 0.3334, 0.0011, 0.5661], ["Ga", 0.1664, 0.1675, 0.5657], ["Ga", 0.3342, 0.5008, 0.5662], ["Ga", 0.4999, 0.8332, 0.5657], ["Ga", 0.4995, 0.3334, 0.5662], ["Ga", 0.6655, 0.6663, 0.5654], ["Ga", 0.8338, 0.0007, 0.5653], ["Ga", 0.6661, 0.1668, 0.5659], ["Ga", 0.8329, 0.4996, 0.5653], ["Ga", 0.9999, 0.8346, 0.5655], ["Ga", 0.0, 0.3334, 0.566], ["N", 0.0, 0.5, 0.5513], ["N", 0.1667, 0.8333, 0.5513], ["N", 0.0, 0.0, 0.5513], ["N", 0.1667, 0.3333, 0.5513], ["N", 0.3333, 0.6667, 0.5513], ["N", 0.3333, 0.1667, 0.5513], ["N", 0.5, 0.5, 0.5513], ["N", 0.6667, 0.8333, 0.5513], ["N", 0.5, 0.0, 0.5513], ["N", 0.6667, 0.3333, 0.5513], ["N", 0.8333, 0.6667, 0.5513], ["N", 0.8333, 0.1667, 0.5513], ["Ga", 0.0, 0.5, 0.5078], ["Ga", 0.1667, 0.8333, 0.5078], ["Ga", 0.0, 0.0, 0.5078], ["Ga", 0.1667, 0.3333, 0.5078], ["Ga", 0.3333, 0.6667, 0.5078], ["Ga", 0.3333, 0.1667, 0.5078], ["Ga", 0.5, 0.5, 0.5078], ["Ga", 0.6667, 0.8333, 0.5078], ["Ga", 0.5, 0.0, 0.5078], ["Ga", 0.6667, 0.3333, 0.5078], ["Ga", 0.8333, 0.6667, 0.5078], ["Ga", 0.8333, 0.1667, 0.5078], ["N", 0.1667, 0.6667, 0.4936], ["N", 0.3333, 1.0, 0.4936], ["N", 0.1667, 0.1667, 0.4936], ["N", 0.3333, 0.5, 0.4936], ["N", 0.5, 0.8333, 0.4936], ["N", 0.5, 0.3333, 0.4936], ["N", 0.6667, 0.6667, 0.4936], ["N", 0.8333, 1.0, 0.4936], ["N", 0.6667, 0.1667, 0.4936], ["N", 0.8333, 0.5, 0.4936], ["N", 0.0, 0.8333, 0.4936], ["N", 1.0, 0.3333, 0.4936], ["Ga", 0.1667, 0.6667, 0.4501], ["Ga", 0.3333, 1.0, 0.4501], ["Ga", 0.1667, 0.1667, 0.4501], ["Ga", 0.3333, 0.5, 0.4501], ["Ga", 0.5, 0.8333, 0.4501], ["Ga", 0.5, 0.3333, 0.4501], ["Ga", 0.6667, 0.6667, 0.4501], ["Ga", 0.8333, 1.0, 0.4501], ["Ga", 0.6667, 0.1667, 0.4501], ["Ga", 0.8333, 0.5, 0.4501], ["Ga", 0.0, 0.8333, 0.4501], ["Ga", 1.0, 0.3333, 0.4501], ["N", 0.0, 0.5, 0.4359], ["N", 0.1667, 0.8333, 0.4359], ["N", 0.0, 0.0, 0.4359], ["N", 0.1667, 0.3333, 0.4359], ["N", 0.3333, 0.6667, 0.4359], ["N", 0.3333, 0.1667, 0.4359], ["N", 0.5, 0.5, 0.4359], ["N", 0.6667, 0.8333, 0.4359], ["N", 0.5, 0.0, 0.4359], ["N", 0.6667, 0.3333, 0.4359], ["N", 0.8333, 0.6667, 0.4359], ["N", 0.8333, 0.1667, 0.4359], ["Ga", 0.0, 0.5, 0.3924], ["Ga", 0.1667, 0.8333, 0.3924], ["Ga", 0.0, 0.0, 0.3924], ["Ga", 0.1667, 0.3333, 0.3924], ["Ga", 0.3333, 0.6667, 0.3924], ["Ga", 0.3333, 0.1667, 0.3924], ["Ga", 0.5, 0.5, 0.3924], ["Ga", 0.6667, 0.8333, 0.3924], ["Ga", 0.5, 0.0, 0.3924], ["Ga", 0.6667, 0.3333, 0.3924], ["Ga", 0.8333, 0.6667, 0.3924], ["Ga", 0.8333, 0.1667, 0.3924], ["N", 0.1667, 0.6667, 0.3782], ["N", 0.3333, 1.0, 0.3782], ["N", 0.1667, 0.1667, 0.3782], ["N", 0.3333, 0.5, 0.3782], ["N", 0.5, 0.8333, 0.3782], ["N", 0.5, 0.3333, 0.3782], ["N", 0.6667, 0.6667, 0.3782], ["N", 0.8333, 1.0, 0.3782], ["N", 0.6667, 0.1667, 0.3782], ["N", 0.8333, 0.5, 0.3782], ["N", 0.0, 0.8333, 0.3782], ["N", 1.0, 0.3333, 0.3782], ["H", 0.3333, 1.0, 0.3556], ["H", 0.1667, 0.1667, 0.3556], ["H", 0.3333, 0.5, 0.3556], ["H", 0.5, 0.8333, 0.3556], ["H", 0.6667, 0.6667, 0.3556], ["H", 0.6667, 0.1667, 0.3556], ["H", 0.8333, 0.5, 0.3556], ["H", 0.0, 0.8333, 0.3556], ["H", 1.0, 0.3333, 0.3556], ["Ga", 0.0003, 0.4981, 0.999], ["Ga", 0.171, 0.8294, 0.0037], ["Ga", 0.0017, 0.9955, 0.002], ["Ga", 0.1664, 0.3331, 0.9995], ["Ga", 0.3315, 0.6584, 0.9976], ["Ga", 0.3335, 0.1647, 0.0006], ["Ga", 0.495, 0.4946, 0.9992], ["Ga", 0.6689, 0.8348, 0.9979], ["Ga", 0.5029, 0.9996, 0.9993], ["Ga", 0.6665, 0.3318, 0.0011], ["Ga", 0.8331, 0.6596, 0.9991], ["Ga", 0.8384, 0.1656, 0.0011], ["N", 0.1677, 0.6604, 0.0144], ["N", 0.3389, 0.0012, 0.0151], ["N", 0.1672, 0.1652, 0.0137], ["N", 0.332, 0.4966, 0.0148], ["N", 0.5004, 0.8312, 0.0121], ["N", 0.4991, 0.3309, 0.0147], ["N", 0.6664, 0.6652, 0.0117], ["N", 0.8349, 0.9961, 0.0146], ["N", 0.6696, 0.1643, 0.0138], ["N", 0.8336, 0.4959, 0.0146], ["N", 0.9992, 0.8274, 0.0145], ["N", 0.0016, 0.3338, 0.0147], ["Ga", 0.167, 0.6644, 0.0576], ["Ga", 0.3351, 0.001, 0.0581], ["Ga", 0.1672, 0.1675, 0.0576], ["Ga", 0.333, 0.4998, 0.0574], ["Ga", 0.4997, 0.8327, 0.0565], ["Ga", 0.4997, 0.3335, 0.0577], ["Ga", 0.6664, 0.6666, 0.0564], ["Ga", 0.8329, 0.9992, 0.0578], ["Ga", 0.6669, 0.1662, 0.0575], ["Ga", 0.8339, 0.4996, 0.0576], ["Ga", 0.9991, 0.8319, 0.0579], ["Ga", 0.0007, 0.3342, 0.0576], ["N", 0.0, 0.5, 0.0719], ["N", 0.1667, 0.8333, 0.0719], ["N", 0.0, 0.0, 0.0719], ["N", 0.1667, 0.3333, 0.0719], ["N", 0.3333, 0.6667, 0.0719], ["N", 0.3333, 0.1667, 0.0719], ["N", 0.5, 0.5, 0.0719], ["N", 0.6667, 0.8333, 0.0719], ["N", 0.5, 0.0, 0.0719], ["N", 0.6667, 0.3333, 0.0719], ["N", 0.8333, 0.6667, 0.0719], ["N", 0.8333, 0.1667, 0.0719], ["Ga", 0.0, 0.5, 0.1154], ["Ga", 0.1667, 0.8333, 0.1154], ["Ga", 0.0, 0.0, 0.1154], ["Ga", 0.1667, 0.3333, 0.1154], ["Ga", 0.3333, 0.6667, 0.1154], ["Ga", 0.3333, 0.1667, 0.1154], ["Ga", 0.5, 0.5, 0.1154], ["Ga", 0.6667, 0.8333, 0.1154], ["Ga", 0.5, 0.0, 0.1154], ["Ga", 0.6667, 0.3333, 0.1154], ["Ga", 0.8333, 0.6667, 0.1154], ["Ga", 0.8333, 0.1667, 0.1154], ["N", 0.1667, 0.6667, 0.1296], ["N", 0.3333, 1.0, 0.1296], ["N", 0.1667, 0.1667, 0.1296], ["N", 0.3333, 0.5, 0.1296], ["N", 0.5, 0.8333, 0.1296], ["N", 0.5, 0.3333, 0.1296], ["N", 0.6667, 0.6667, 0.1296], ["N", 0.8333, 1.0, 0.1296], ["N", 0.6667, 0.1667, 0.1296], ["N", 0.8333, 0.5, 0.1296], ["N", 0.0, 0.8333, 0.1296], ["N", 1.0, 0.3333, 0.1296], ["Ga", 0.1667, 0.6667, 0.1731], ["Ga", 0.3333, 1.0, 0.1731], ["Ga", 0.1667, 0.1667, 0.1731], ["Ga", 0.3333, 0.5, 0.1731], ["Ga", 0.5, 0.8333, 0.1731], ["Ga", 0.5, 0.3333, 0.1731], ["Ga", 0.6667, 0.6667, 0.1731], ["Ga", 0.8333, 1.0, 0.1731], ["Ga", 0.6667, 0.1667, 0.1731], ["Ga", 0.8333, 0.5, 0.1731], ["Ga", 0.0, 0.8333, 0.1731], ["Ga", 1.0, 0.3333, 0.1731], ["N", 0.0, 0.5, 0.1873], ["N", 0.1667, 0.8333, 0.1873], ["N", 0.0, 0.0, 0.1873], ["N", 0.1667, 0.3333, 0.1873], ["N", 0.3333, 0.6667, 0.1873], ["N", 0.3333, 0.1667, 0.1873], ["N", 0.5, 0.5, 0.1873], ["N", 0.6667, 0.8333, 0.1873], ["N", 0.5, 0.0, 0.1873], ["N", 0.6667, 0.3333, 0.1873], ["N", 0.8333, 0.6667, 0.1873], ["N", 0.8333, 0.1667, 0.1873], ["Ga", 0.0, 0.5, 0.2307], ["Ga", 0.1667, 0.8333, 0.2307], ["Ga", 0.0, 0.0, 0.2307], ["Ga", 0.1667, 0.3333, 0.2307], ["Ga", 0.3333, 0.6667, 0.2307], ["Ga", 0.3333, 0.1667, 0.2307], ["Ga", 0.5, 0.5, 0.2307], ["Ga", 0.6667, 0.8333, 0.2307], ["Ga", 0.5, 0.0, 0.2307], ["Ga", 0.6667, 0.3333, 0.2307], ["Ga", 0.8333, 0.6667, 0.2307], ["Ga", 0.8333, 0.1667, 0.2307], ["N", 0.1667, 0.6667, 0.245], ["N", 0.3333, 1.0, 0.245], ["N", 0.1667, 0.1667, 0.245], ["N", 0.3333, 0.5, 0.245], ["N", 0.5, 0.8333, 0.245], ["N", 0.5, 0.3333, 0.245], ["N", 0.6667, 0.6667, 0.245], ["N", 0.8333, 1.0, 0.245], ["N", 0.6667, 0.1667, 0.245], ["N", 0.8333, 0.5, 0.245], ["N", 0.0, 0.8333, 0.245], ["N", 1.0, 0.3333, 0.245], ["H", 0.3333, 1.0, 0.2676], ["H", 0.1667, 0.1667, 0.2676], ["H", 0.3333, 0.5, 0.2676], ["H", 0.5, 0.8333, 0.2676], ["H", 0.6667, 0.6667, 0.2676], ["H", 0.6667, 0.1667, 0.2676], ["H", 0.8333, 0.5, 0.2676], ["H", 0.0, 0.8333, 0.2676], ["H", 1.0, 0.3333, 0.2676], ["O", 0.9825, 0.1776, 0.7074], ["Ta", 0.429, 0.058, 0.8042], ["Ta", 0.6174, 0.9926, 0.8528], ["O", 0.6327, 0.3096, 0.9607], ["Ta", 0.9078, 0.5755, 0.7971], ["O", 0.1267, 0.8057, 0.6622], ["O", 0.0359, 0.2565, 0.7957], ["O", 0.7719, 0.5528, 0.8294], ["O", 0.8336, 0.8323, 0.8467], ["Ta", 0.4968, 0.1659, 0.9384], ["O", 0.7494, 0.546, 0.9004], ["O", 0.9883, 0.485, 0.9577], ["O", 0.9973, 0.7771, 0.7174], ["O", 0.5217, 0.3624, 0.8486], ["O", 0.008, 0.9823, 0.9595], ["Ta", 0.868, 0.9961, 0.9358], ["O", 0.3265, 0.9942, 0.9135], ["Ta", 0.4593, 0.852, 0.6958], ["O", 0.6477, 0.9697, 0.7103], ["O", 0.6658, 0.3467, 0.6645], ["O", 0.6738, 0.6225, 0.7196], ["Ta", 0.5903, 0.289, 0.7577], ["O", 0.7171, 0.2516, 0.7417], ["Ta", 0.8157, 0.0037, 0.6886], ["O", 0.7019, 0.8581, 0.6622], ["O", 0.0188, 0.5221, 0.7712], ["O", 0.4513, 0.4574, 0.9602], ["O", 0.1548, 0.4391, 0.91], ["O", 0.9986, 0.0382, 0.6643], ["Pr", 0.177, 0.9052, 0.7513], ["O", 0.067, 0.7158, 0.8165], ["Ta", 0.9934, 0.3311, 0.9315], ["O", 0.8215, 0.6573, 0.6627], ["O", 0.1124, 0.0431, 0.9055], ["O", 0.9139, 0.4252, 0.8204], ["O", 0.5146, 0.0184, 0.9563], ["Pr", 0.6398, 0.6662, 0.8764], ["O", 0.4506, 0.3637, 0.7824], ["O", 0.2659, 0.504, 0.7799], ["O", 0.6339, 0.918, 0.8173], ["O", 0.875, 0.1639, 0.9612], ["Ta", 0.8944, 0.5715, 0.9253], ["Pr", 0.8834, 0.3307, 0.7016], ["O", 0.3707, 0.8749, 0.7899], ["Ta", 0.3308, 0.4506, 0.9297], ["O", 0.3438, 0.3225, 0.906], ["Ta", 0.814, 0.7573, 0.7423], ["Ta", 0.5785, 0.4636, 0.8131], ["O", 0.2943, 0.0903, 0.8178], ["O", 0.7745, 0.1594, 0.856], ["O", 0.1548, 0.3396, 0.9585], ["O", 0.2723, 0.3594, 0.7163], ["Ta", 0.1386, 0.6916, 0.8557], ["O", 0.0292, 0.7684, 0.9187], ["Ta", 0.1622, 0.9456, 0.9351], ["Pr", 0.332, 0.1518, 0.8706], ["O", 0.8618, 0.9126, 0.7189], ["Ta", 0.9743, 0.6683, 0.6832], ["O", 0.9872, 0.5144, 0.6636], ["Pr", 0.2213, 0.2514, 0.7651], ["Pr", 0.4744, 0.7273, 0.7819], ["O", 0.1932, 0.841, 0.9639], ["Ta", 0.2783, 0.5193, 0.6978], ["O", 0.9917, 0.5785, 0.8799], ["O", 0.7106, 0.4777, 0.7762], ["O", 0.5327, 0.3395, 0.7209], ["O", 0.3357, 0.6392, 0.9576], ["O", 0.2889, 0.1782, 0.6636], ["O", 0.6029, 0.2323, 0.801], ["O", 0.8345, 0.6225, 0.9592], ["O", 0.9279, 0.1541, 0.9102], ["O", 0.184, 0.5643, 0.8336], ["Ta", 0.9936, 0.9272, 0.8713], ["O", 0.8146, 0.1547, 0.664], ["O", 0.8391, 0.8679, 0.9047], ["O", 0.5188, 0.4984, 0.6658], ["O", 0.1857, 0.3664, 0.665], ["O", 0.4215, 0.6749, 0.7203], ["O", 0.3231, 0.1343, 0.9587], ["O", 0.2999, 0.7694, 0.8772], ["O", 0.065, 0.083, 0.8485], ["Ta", 0.1607, 0.1836, 0.6901], ["O", 0.8263, 0.509, 0.7077], ["O", 0.3405, 0.8756, 0.7187], ["O", 0.6035, 0.8798, 0.8849], ["O", 0.4109, 0.1136, 0.7622], ["O", 0.4769, 0.0422, 0.847], ["O", 0.1229, 0.5089, 0.7122], ["O", 0.0636, 0.0175, 0.7754], ["O", 0.1215, 0.868, 0.8624], ["O", 0.8603, 0.3751, 0.913], ["O", 0.9302, 0.7275, 0.7709], ["Pr", 0.7607, 0.368, 0.8639], ["O", 0.477, 0.9627, 0.663], ["O", 0.1881, 0.094, 0.7216], ["Ta", 0.0932, 0.4475, 0.7998], ["Ta", 0.6393, 0.4674, 0.691], ["O", 0.4539, 0.6143, 0.9076], ["O", 0.3493, 0.6744, 0.6665], ["O", 0.717, 0.799, 0.7709], ["Pr", 0.9002, 0.004, 0.8063], ["Pr", 0.4183, 0.8049, 0.9218], ["O", 0.5567, 0.2166, 0.8997], ["O", 0.7002, 0.8803, 0.9566], ["O", 0.5426, 0.6064, 0.8215]]}, "definitions": "The barrier for holes is the channel's valence edge less the insulator's, and that for electrons is the insulator's conduction edge less the channel's. By our own rule, the glass's valence edge passes over one filled level for every 20 anions, which in oxides usually puts it 0.2 to 0.7 eV under the highest, and with nitrogen can put it further. Its conduction edge passes over up to as many empty levels that are spread over fewer than ten atoms.", "run_times": ["r²SCAN and HSE06 on the channel's crystal in our DFT code (4 atoms): 11 s on 16 vCPUs (Intel Xeon).", "melt, quench and vibrations of the glass with PET-MAD, 6 runs (96 atoms): 1,158 to 1,336 s each on 4 vCPUs (Intel Xeon).", "r²SCAN relaxation of the glass in our DFT code, 6 runs (96 atoms): 269 to 815 s each on 16 vCPUs (Intel Xeon).", "levels of the glass in our DFT code, once with HSE06 and twice with dielectric-dependent PBE0, 6 runs (96 atoms): 263 to 403 s each on 16 vCPUs (Intel Xeon).", "melt and quench of the insulator on the channel with PET-MAD, 10 runs (273 atoms): 866 to 1,313 s each on 16 vCPUs (AMD EPYC, Intel Xeon).", "r²SCAN relaxation of the stack in our DFT code, 10 runs (363 atoms): 395 to 1,153 s each on 16 vCPUs (Intel Xeon)."]}